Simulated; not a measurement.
{"material": "amorphous B₆₆C₃₄ at 2.895 g/cm³", "family": "covalent amorphous films", "design": {"base": "B", "second": "C", "second_percent": 34, "third": null, "third_percent": 0, "fourth": null, "fourth_percent": 0, "packing": 105}, "nominal_atomic_percent": {"B": 66.0, "C": 34.0}, "method": "One cell of this glass, which learned potentials quenched from the melt and DFT then relaxed. One cell's values scatter about the glass's. Springs hindered gas molecules from forming while it was hot, and where there is Si they also hinder any O from bonding to C or H. The density is an input. So fast a quench leaves far more dangling bonds than a real film has, and the composition may really crystallise or unmix. VASP then calculated the cells in r²SCAN+rVV10 at one k-point, without spin. A cell counts as relaxed if no force is over 0.15 eV/Å. A learned potential proposes how the ions follow a strain or a field, and directions in which it slides are pinned. That can leave one cell's modulus a fifth too high. The moduli are Voigt's averages, an upper bound. Neighbours are counted within 0.4 Å of the sum of their covalent radii but not across four-membered rings, and their means are over the atoms other than hydrogen. The mean bond length averages each kind of bond's median, and leaves out bonds to hydrogen. The formation energy is from the elements' crystals and molecules, whose runs had their own cutoff and k-meshes, with no correction. The electrons' responses are plain r²SCAN's. The spectrum is of independent electrons on a finer mesh, with the empty bands raised by HSE06's shift. The index is at 633 nm, from ε∞ in a finite field, with that spectrum's dispersion. A defect's absorption can pull a cell's index below √ε∞.", "check_against_measurements": {"summary": "Against measurements on deposited films, at their measured densities, this method's mean error, and its root-mean-square error in a change, were: Young's modulus 15% high and 31% (9 cases, and 4 with no value); index 31% high and 76% (10 cases, and 7 with no value); dielectric constant κ 4% low and 23% (13 cases, and 1 with no value). Over amorphous materials of all sorts, they were 1% high and 2% for 50 bond lengths, and 1% high and 13% for 53 coordination numbers. The index did no better than predicting no change. No formation energy or thermal conductivity was compared.", "properties": {"Young's modulus": {"bar": "missed, with an error in a change of 31%, against a bar of 22% and 143% for predicting no change", "least_change_taken_as_resolved": "37%"}, "dielectric constant κ": {"bar": "missed, with an error in a change of 23%, against a bar of 15% and 40% for predicting no change", "least_change_taken_as_resolved": "27%"}, "mean bond length": {"bar": "missed, with an error in a change of 2.7% among films, against a bar of 2% and 22% for predicting no change", "least_change_taken_as_resolved": "4%"}, "mean coordination number": {"bar": "missed, with an error in a change of 13% (15% among films), against a bar of 10% and 69% for predicting no change", "least_change_taken_as_resolved": "17%"}}, "failed": {"refractive index": "an error in a change of 76%, against a bar of 3.5% and 18% for predicting no change"}}, "atoms_in_the_cell": {"B": 66, "C": 34}, "density_g_per_cm3": 2.895, "youngs_modulus_gpa": 540.515, "mean_coordination": 5.2, "mean_bond_length_angstrom": 1.678, "formation_energy_ev_per_atom": 0.357, "pressure_gpa": 19.354, "bulk_modulus_gpa": 316.753, "shear_modulus_gpa": 222.325, "hse06_gap_between_levels_at_gamma_ev": 0.695, "failures": ["It gave no response to a field. The electrons didn't reach self-consistency."], "structure_from_the_learned_potential": {"cubic_cell_side_angstrom": 8.633, "positions_angstrom": {"B": [[6.426, 5.207, 0.811], [3.419, 4.116, 2.371], [4.043, 0.473, 8.171], [3.707, 0.204, 5.734], [5.931, 1.888, 5.436], [0.194, 2.388, 4.274], [4.748, 4.45, 8.458], [0.29, 3.738, 1.503], [7.168, 3.387, 1.65], [4.859, 2.443, 6.748], [7.727, 7.361, 8.455], [6.885, 7.222, 6.77], [7.989, 1.031, 8.066], [6.701, 7.966, 3.933], [3.612, 2.302, 4.374], [8.267, 2.114, 0.93], [1.105, 3.322, 3.055], [0.535, 0.805, 1.88], [0.44, 4.994, 6.155], [6.859, 8.104, 1.097], [2.12, 5.046, 6.172], [3.33, 5.071, 0.72], [8.03, 6.952, 1.512], [1.16, 4.245, 7.534], [8.323, 0.822, 3.426], [8.135, 6.917, 3.23], [3.431, 3.38, 0.724], [4.195, 2.544, 1.843], [3.34, 2.917, 5.989], [6.566, 7.013, 2.434], [3.523, 8.164, 0.938], [5.807, 8.577, 2.295], [1.473, 5.549, 3.409], [8.189, 4.19, 2.934], [2.298, 6.747, 2.557], [4.81, 2.86, 3.299], [1.255, 2.359, 1.562], [4.945, 4.709, 3.22], [3.844, 7.134, 7.06], [8.443, 2.638, 7.818], [1.259, 8.006, 6.935], [6.131, 7.979, 8.142], [7.294, 8.355, 5.546], [2.611, 0.581, 7.175], [1.267, 1.679, 3.114], [3.821, 7.223, 3.12], [3.681, 1.201, 2.633], [2.471, 7.179, 4.2], [0.692, 5.039, 0.413], [6.702, 4.406, 4.889], [6.234, 3.497, 6.325], [4.641, 4.11, 6.866], [0.892, 7.675, 1.865], [7.225, 2.897, 4.559], [8.182, 4.902, 7.707], [7.358, 0.97, 1.82], [1.659, 0.653, 5.857], [6.442, 5.989, 5.705], [6.408, 3.597, 3.254], [8.062, 6.19, 6.378], [4.014, 5.758, 2.133], [1.258, 6.52, 6.085], [1.082, 7.879, 5.058], [1.363, 8.572, 0.502], [4.769, 6.063, 0.607], [5.161, 2.647, 0.491]], "C": [[6.446, 0.817, 7.646], [3.005, 4.303, 4.945], [2.608, 0.887, 0.104], [4.344, 1.607, 5.554], [2.475, 0.119, 4.635], [8.274, 1.74, 6.543], [4.288, 5.137, 4.638], [7.021, 1.062, 6.218], [5.651, 5.811, 2.061], [3.917, 6.635, 4.579], [2.157, 7.209, 0.993], [2.262, 2.37, 0.35], [2.0, 2.228, 6.528], [7.16, 3.691, 7.65], [1.472, 2.795, 7.793], [5.39, 4.872, 5.715], [6.649, 0.924, 3.228], [7.957, 5.285, 5.048], [8.364, 8.141, 4.296], [2.282, 4.224, 3.525], [7.845, 5.849, 0.364], [5.972, 7.426, 5.373], [6.123, 2.103, 3.836], [2.598, 1.259, 3.714], [4.491, 7.459, 5.651], [5.17, 1.552, 8.011], [0.247, 8.35, 8.053], [2.097, 5.941, 0.113], [4.599, 7.485, 8.387], [8.546, 5.515, 3.692], [4.276, 8.48, 2.296], [2.418, 6.373, 7.231], [0.751, 1.978, 5.686], [6.303, 3.725, 0.291]]}}, "structure_relaxed_by_dft": {"cubic_cell_side_angstrom": 8.633, "positions_angstrom": {"B": [[6.385, 5.218, 0.775], [3.428, 4.129, 2.367], [4.069, 0.456, 8.198], [3.704, 0.202, 5.755], [5.927, 1.879, 5.445], [0.191, 2.394, 4.272], [4.824, 4.494, 8.464], [0.278, 3.739, 1.488], [7.194, 3.339, 1.652], [4.861, 2.436, 6.803], [7.7, 7.312, 8.436], [6.851, 7.239, 6.734], [7.969, 1.006, 8.096], [6.651, 8.001, 3.905], [3.611, 2.368, 4.385], [8.279, 2.114, 0.949], [1.1, 3.325, 3.04], [0.512, 0.831, 1.848], [0.459, 5.093, 6.157], [6.852, 8.107, 1.084], [2.148, 5.017, 6.161], [3.363, 5.06, 0.695], [7.999, 6.933, 1.523], [1.24, 4.319, 7.52], [8.343, 0.817, 3.427], [8.055, 6.888, 3.256], [3.422, 3.371, 0.771], [4.195, 2.518, 1.859], [3.343, 2.933, 6.02], [6.548, 7.027, 2.434], [3.503, 8.168, 0.947], [5.798, 8.621, 2.265], [1.445, 5.536, 3.407], [8.155, 4.142, 2.932], [2.346, 6.664, 2.558], [4.821, 2.857, 3.306], [1.275, 2.355, 1.571], [4.957, 4.706, 3.194], [3.859, 7.127, 7.055], [8.472, 2.586, 7.892], [1.272, 7.965, 6.943], [6.134, 7.949, 8.138], [7.308, 8.344, 5.522], [2.62, 0.575, 7.184], [1.258, 1.676, 3.12], [3.822, 7.233, 3.135], [3.627, 1.185, 2.638], [2.454, 7.158, 4.215], [0.666, 5.04, 0.426], [6.676, 4.399, 4.884], [6.249, 3.465, 6.341], [4.646, 4.127, 6.879], [0.812, 7.713, 1.714], [7.252, 2.888, 4.546], [8.185, 4.942, 7.695], [7.356, 0.963, 1.814], [1.627, 0.678, 5.911], [6.424, 5.988, 5.671], [6.411, 3.588, 3.261], [8.045, 6.256, 6.324], [4.014, 5.758, 2.128], [1.37, 6.517, 5.991], [1.089, 7.904, 5.047], [1.405, 8.598, 0.433], [4.77, 6.082, 0.588], [5.218, 2.645, 0.53]], "C": [[6.454, 0.8, 7.678], [3.023, 4.246, 4.915], [2.622, 0.901, 0.088], [4.338, 1.613, 5.589], [2.465, 0.129, 4.665], [8.276, 1.743, 6.565], [4.284, 5.124, 4.624], [7.035, 1.045, 6.236], [5.641, 5.817, 2.067], [3.91, 6.618, 4.578], [2.147, 7.193, 1.023], [2.278, 2.386, 0.359], [1.998, 2.262, 6.548], [7.216, 3.678, 7.629], [1.464, 2.84, 7.807], [5.357, 4.887, 5.723], [6.639, 0.904, 3.24], [7.948, 5.257, 5.048], [8.38, 8.12, 4.279], [2.285, 4.228, 3.516], [7.814, 5.842, 0.355], [5.967, 7.429, 5.363], [6.125, 2.088, 3.872], [2.586, 1.291, 3.766], [4.49, 7.455, 5.656], [5.18, 1.544, 8.069], [0.216, 8.301, 8.026], [2.102, 5.925, 0.108], [4.607, 7.489, 8.387], [8.515, 5.488, 3.676], [4.262, 8.496, 2.301], [2.438, 6.406, 7.235], [0.738, 2.04, 5.709], [6.321, 3.718, 0.287]]}}, "run_times": ["melt and quenches on learned NEPs in LAMMPS, and an anneal on PET-MAD-S 1.6, 6 runs (100 atoms): 6,248 to 6,517 s each on 4 vCPUs (AMD EPYC).", "r²SCAN+rVV10 relaxation in VASP, 6 runs (100 atoms): 391 to 756 s each on 16 vCPUs (AMD EPYC).", "r²SCAN response to a field in VASP, with no result, 2 runs: 2,272 to 2,503 s each on 16 vCPUs (AMD EPYC).", "r²SCAN+rVV10 elastic constants in VASP, with no result, 2 runs: 192 to 501 s each on 16 vCPUs (AMD EPYC, Intel Xeon).", "HSE06 levels in VASP, 4 runs (100 atoms): 36 to 59 s each on 16 vCPUs (AMD EPYC, Intel Xeon).", "r²SCAN optical spectrum in VASP, 4 runs (100 atoms): 142 to 250 s each on 16 vCPUs (AMD EPYC).", "r²SCAN response to a field in VASP, 2 runs (100 atoms): 717 to 2,289 s each on 16 vCPUs (AMD EPYC).", "r²SCAN+rVV10 force constants in VASP (100 atoms): 550 s on 16 vCPUs (AMD EPYC).", "a step, with no result: 5,217 s on 16 vCPUs (AMD EPYC).", "r²SCAN+rVV10 elastic constants in VASP, 4 runs (100 atoms): 821 to 1,207 s each on 16 vCPUs (AMD EPYC)."]}